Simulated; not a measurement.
{"formula": "OsSbSe", "space_group": "P2_1/c", "property": "point defect", "of": {"defect": "I on Se's site"}, "method": {"name": "r²SCAN supercell at one k-point, searched from several starting structures in PBEsol, corrected for its size, and set against HSE06's band edges", "program": "VASP 6.6.1, with our DFT code for the band edges and the permittivity, and pydefect 0.10.1 for the correction"}, "notes": ["Charges from +1 to −1 were calculated, in a supercell of 48 atoms whose images lie 9.5 Å apart. There, at one mean-value k-point, away from Γ, VASP relaxed eleven defect structures with PBEsol, and then, with r²SCAN, the best at each charge that the defect held. A relaxation stops, often at its first step in the second functional, once it is predicted to gain under 4 meV more in the first or 8 meV in the second, and that gain is counted. One that runs out of steps may have up to 50 meV left. The size correction (after Kumagai and Oba) uses a static permittivity of 24 to 26 by axis.", "I₂ is taken as no richer than at 1000 K and 1 bar, and all else is at 0 K.", "The remaining notes are on the crystal's structure and ground state.", "The gap in r²SCAN is typically 20 to 30% too narrow, by our tests.", "With spin–orbit coupling a gap in r²SCAN is usually too narrow, so it needn't be nearer the real one than the gap without."], "caution": "Some of these results are doubtful; see the notes after them.", "structure": {"cell": {"a": 6.414, "b": 6.338, "c": 6.454, "beta": 112.8}, "sites": [["Os", "4e", 0.2131, 0.0053, 0.2001], ["Sb", "4e", 0.3553, 0.635, 0.121], ["Se", "4e", 0.1502, 0.1331, 0.8175]], "relaxed_in": "r²SCAN", "starting_structure": "a calculated one from the Materials Project"}, "values": {"host_band_gap_eV": 1.79, "stable_charges": [1, 0, -1], "transition_levels": [{"charges": "+1/0", "above_valence_band_eV": 1.25, "below_conduction_band_eV": 0.54}, {"charges": "0/-1", "above_valence_band_eV": 1.31, "below_conduction_band_eV": 0.48}], "formation_energy_with_fermi_level_at_valence_band_top_eV": {"+1": 1.59, "0": 2.84, "-1": 4.15}, "formation_energy_with_fermi_level_in_mid_gap_eV": 2.49, "growth_for_these_energies": {"favours_the_defect": "most", "chemical_potentials_from_elements_at_0_K_eV": {"I": -1.06, "Se": -0.63}, "in_equilibrium_with": ["I₂ gas at 1000 K and 1 bar", "elemental Os", "solid OsSb₂ from the Materials Project"]}, "unpaired_electrons": {"+1": 0, "0": 1, "-1": 0}, "capture_of_a_carrier": {"charge_before": 0, "captures": "hole", "zero_phonon_line_eV": 1.25, "relaxation_energy_eV": 0.23, "mean_phonon_energy_meV": 22, "huang_rhys_factor": 10.3, "classical_barrier_to_nonradiative_capture_eV": 1.11, "emission_peak_if_radiative_eV": 1.02, "emission_width_at_300_K_eV": 0.27}}, "ground_state": {"method": "r²SCAN", "program": "our DFT code", "energy_above_hull_meV_per_atom": 0, "magnetic_order": "none"}, "notes_on_the_results": {"notes": ["Aligned by the mean electrostatic potential, HSE06's valence-band top lies 0.37 eV below r²SCAN's, and its conduction-band bottom 0.18 eV above r²SCAN's, whose gap is 1.24 eV with the supercell's settings. These values leave out spin–orbit coupling, which narrows the ground state's gap by 0.12 eV. Unless it is said below, a deep level stays put while those edges move, so its depth changes by that edge's shift.", "At a charge of +1, it has 3 Os at 2.55 to 2.58 Å and 1 Sb at 2.90 Å, where Se had 3 Os at 2.45 to 2.50 Å and 1 Sb at 2.74 Å. At a charge of 0, with one unpaired electron and 60% of the atoms' spin on two Os, it has 3 Os at 2.59 to 2.63 Å and 1 Sb at 2.88 Å, where Se had 3 Os at 2.45 to 2.50 Å and 1 Sb at 2.74 Å. At a charge of −1, it has 3 Os at 2.62 to 2.65 Å and 1 Sb at 2.89 Å, where Se had 3 Os at 2.45 to 2.50 Å and 1 Sb at 2.74 Å.", "At a charge of 0 the defect can capture a hole from the valence-band top, which frees 1.25 eV. The atoms then move, by 2.2 amu^½ Å in mass-weighted distance, and give 0.23 eV to phonons, so the emission peaks at 1.02 eV. Of that relaxation, 0.03 eV is the correction for the cell's size, mostly for the ions' polarisation beyond it. The motion and its forces are only those within the cell. By the forces that set off that motion, the phonons' mean energy is 22 meV, and so the Huang–Rhys factor is 10. That makes the band 0.17 eV wide at half its height in the cold, and 0.27 eV at 300 K. The two states' parabolas cross 1.1 eV up, which is the classical barrier to capture without light. Any error in HSE06's gap passes into these energies. Stiff modes rule the phonons' mean energy, so the Huang–Rhys factor is a lower bound. In our tests in GaN, this method's emission peaks were 0.15 to 0.9 eV too low.", "The charge 0 is stable by only 0.03 eV, which is within this method's error, so it may not be stable at all. Only the nearest neighbours are listed, so longer bonds may be left out."], "on_the_method": {"known_error": "Twenty donors' levels were 0.15 eV from measured ones on average, but the seven deeper than 0.1 eV were 0.4 off and the worst 1.4; formation energies were 0.5 eV off for Schottky and Frenkel pairs, nearly all in halides, and a like calculation of neutral oxygen vacancies was 0.8 eV off."}}, "run_times": {"this_property": ["Our DFT code, r²SCAN single point (12 atoms, 40 k-points): 10 s on 4 vCPUs (Intel Xeon).", "Our DFT code, HSE06 single point with band energies (12 atoms, 72 k-points, bands at 7 k-points): 4.8 min on 16 vCPUs (Intel Xeon).", "Our DFT code, r²SCAN single point with band energies (12 atoms, 80 k-points, bands at 4 k-points): 17 s on 4 vCPUs (Intel Xeon).", "Our DFT code, r²SCAN DFPT Γ-point phonons, permittivity and Born charges with their ground state (12 atoms, 96 k-points, further k-points of its own for the field's response): 1.8 min on 16 vCPUs (Intel Xeon).", "pydefect, finite-size charge corrections, 12 runs: 2 to 3 s each on 4 vCPUs (AMD EPYC), summing to 26 s.", "Its runs, timed or not, include those on the perfect crystal, and any on an element, but not those behind its hull of competing phases."]}}